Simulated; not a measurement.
{"formula": "Sr2Rh3PdSn4", "space_group": "P-4m2", "property": "electric field gradients and quadrupole couplings", "method": {"name": "r²SCAN", "program": "our DFT code", "known_error": "In our tests on 74 crystals, 83 quadrupole couplings of various elements lay typically 10% from the measured ones, and within 25% four times in five, though small ones can be far off."}, "notes": ["The gradients are for atoms at rest. Vzz is the tensor's principal value of largest size. A coupling is the size of eQVzz/h, for the isotope's tabulated quadrupole moment Q (Stone, IAEA, INDC(NDS)-0833, 2021). A site's number counts its element's sites in the structure's order.", "Spin–orbit coupling is left out, which can move the gradients at and beside Sn. In our tests it moved some heavy elements' by next to nothing, and Bi's in Bi₂Se₃ by over half.", "The gradient at Pd is what is left of large parts that cancel. In our repeats of gradients over 0.3 × 10²¹ V/m² that passed our other checks, our DFT code's and VASP's sizes differed by over a quarter at 3 of 36 sites of Pd and 12 of 55 of Pt."], "caution": "Some of these results are doubtful; see the notes after them.", "structure": {"cell": {"a": 4.645, "c": 10.436}, "sites": [["Sr", "2g", 0, 0.5, 0.2439], ["Rh", "1a", 0, 0, 0], ["Rh", "2g", 0, 0.5, 0.6263], ["Pd", "1b", 0.5, 0.5, 0], ["Sn", "1c", 0.5, 0.5, 0.5], ["Sn", "1d", 0, 0, 0.5], ["Sn", "2g", 0, 0.5, 0.8768]], "relaxed_in": "r²SCAN", "starting_structure": "a calculated one from the Alexandria database"}, "values": {"sites": {"Sr": {"Vzz_1e21_V_per_m2": 1.22, "asymmetry": 0.54, "isotope": "87Sr", "quadrupole_coupling_size_MHz": 9.02, "highest_NQR_line_MHz": 1.47}, "Rh1": {"Vzz_1e21_V_per_m2": 1.56, "asymmetry": 0.0}, "Rh2": {"Vzz_1e21_V_per_m2": -1.21, "asymmetry": 0.06}, "Pd": {"Vzz_1e21_V_per_m2": 7.43, "asymmetry": 0.0, "Vzz_axis": "along c", "isotope": "105Pd", "quadrupole_coupling_size_MHz": 119, "highest_NQR_line_MHz": 35.6}, "Sn1": {"Vzz_1e21_V_per_m2": -6.08, "asymmetry": 0.0}, "Sn2": {"Vzz_1e21_V_per_m2": -7.21, "asymmetry": 0.0}, "Sn3": {"Vzz_1e21_V_per_m2": 6.2, "asymmetry": 0.85}}}, "ground_state": {"method": "r²SCAN", "program": "our DFT code", "energy_above_hull_meV_per_atom": 15, "magnetic_order": "none"}, "notes_on_the_results": {"notes": ["By Löwdin's projections, Pd's d orbitals hold 9.37 electrons, and dxy + dx²−y² − (dxz + dyz)/2 − dz² is −0.06, with z along the axis of Vzz. These counts move charge from anions to cations, so they compare only between sites with like neighbours, and to about 0.03 electron. A positive imbalance makes Vzz more positive, but uneven p orbitals, which aren't counted, often outweigh it.", "At Sr, Rh1, Rh2, Sn1, Sn2 and Sn3, a coarser mesh of k-points may change the gradient by up to a quarter, or by 0.04 × 10²¹ V/m² where it is small.", "Where the asymmetry is near 1, Vzz's sign and axis say little."]}, "run_times": {"this_property": ["Our DFT code, r²SCAN single point with electric field gradients (10 atoms, 1,800 k-points): 28 s on 16 vCPUs (AMD EPYC).", "Our DFT code, r²SCAN single point with electric field gradients (10 atoms, 784 k-points): 46 s on 4 vCPUs (AMD EPYC).", "Our DFT code, r²SCAN single point (10 atoms, 384 k-points): 47 s on 4 vCPUs (AMD EPYC).", "Together these used 14 vCPU-minutes."]}}